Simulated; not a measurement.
{"material": "amorphous SiO₂/largely crystalline HfO₂ with an oxide layer of 50% La and 50% Mo", "family": "dipole layers between amorphous silica and largely crystalline hafnia", "design": {"dopant": "La", "codopant": "Mo", "share": 50}, "added_cations_1e14_per_cm2": {"La": 3.63, "Mo": 3.63}, "method": "Learned potentials made this structure. NEP89 quenched the two films, and PET-MAD relaxed them, and then, with every mass set to 25 u, melted the middle of the stack at 5000 K, held it at 3200 K for 4.5 ps, cooled it to 1400 K in 9 ps and then to 100 K, and relaxed it. r²SCAN at 500 eV (PAW, Γ point, dipole correction) then relaxed it for up to 12 steps, towards 0.12 eV/Å. Atoms tagged 0 stayed where the potentials put them, and those tagged 2 moved as one body. The undoped stacks' and crystalline oxides' values were calculated beforehand in the DFT code, with the same PAW files. A threshold shift is the vacuum step of a blank, which is the same stack with a layer of HfO₂, less this stack's.", "check_against_measurements": "This method missed its check: for six elements, differences between mean shifts were 0.32 V off, where 0.25 was allowed and predicting no change gives 0.44. That supports a large change's direction, and not its size. The other quantities are unchecked. No measured shift was compared for Mo.", "limits": "There is no silicon channel, gate metal or fixed charge, and the layer was put at the interface by hand. The potentials have no explicit long-range electrostatics. PET-MAD's energies favour large dipoles more than r²SCAN's do, so it probably exaggerates differences between layers. The slab's free faces can set its gap. The melt's height is fixed by an assumed volume for each oxide, which the added thickness mostly repeats.", "note": "This is one small glass. Its step scatters from glass to glass by 0.6 to 1.2 V, depending on the layer, so only the mean of many is a prediction. A state's shares are as the DFT code divides it among the atoms, and another division would give other shares.", "zero_of_the_shifts": "The blank only adds HfO₂ to HfO₂, which should shift nothing, yet its vacuum step lies 0.26 ± 0.05 V from that of the stack with no layer, for an unknown cause. So the zero of these shifts is unsure by about that much, and those from the blank were mostly more negative than the measured ones.", "threshold_shift_of_all_cells_V": {"mean": -0.446, "standard_error": 0.066, "cells": 127, "mean_from_the_stack_with_no_layer": -0.179}, "r2SCAN": {"vacuum_step_hafnia_less_silica_eV": -0.672, "slab_gap_eV": 2.229, "highest_filled_state_shares": {"O": 0.95, "Si": 0.0, "Hf": 0.05, "La": 0.0, "Mo": 0.0}, "lowest_empty_state_shares": {"O": 0.38, "Si": 0.01, "Hf": 0.04, "La": 0.01, "Mo": 0.56}, "threshold_shift_V": -0.344, "largest_force_left_eV_per_angstrom": 0.794, "dopants": {"La": {"effective_coordination_number": 5.76, "oxygen_bond_angstrom": 2.442, "share_of_its_oxygens_on_Si": 0.23, "share_of_its_oxygens_on_Hf": 0.55}, "Mo": {"effective_coordination_number": 4.42, "oxygen_bond_angstrom": 1.822, "share_of_its_oxygens_on_Si": 0.11, "share_of_its_oxygens_on_Hf": 0.5}}, "Si_O_Si_bridges": 44, "oxygens_on_one_Si": 8, "O_O_bonds": 0}, "structure_from_the_learned_potentials": {"cell_angstrom": [10.5, 10.5, 30.0], "elements": "O Si O O O Si Si Si Si O O Si O O O O Si O O O O O O Si O Si O O O O O Si O O O O Si O O Si O O Si O Si Si O O O Si Si Si Si O Si Si O Si O O O Si Si O O O O O O O O O O Hf O O O Hf Hf Hf O O O Hf O O O O Hf Hf Hf Hf O Hf Hf O O O O O Hf Hf O O O Hf Hf Hf O O O O O O O Hf O O O O O O O Hf O O Hf Hf Hf O O Hf O O O O Hf O O O O O O Hf O O La O O O La O Mo Mo O O O O Mo O La Mo O O O O O La O O", "tags": "10011101111111000001100011010111011110101011100001010001110100000111000122221112212121111111212211222121222122221112111221121212211122112211221211111111111111111111111111", "positions_angstrom": [[3.292, 10.411, 9.789], [4.524, 10.298, 5.747], [1.972, 4.996, 6.293], [1.297, 1.168, 10.713], [3.898, 5.421, 10.68], [5.407, 0.557, 13.185], [3.104, 3.962, 6.863], [0.306, 8.344, 11.997], [5.64, 8.967, 11.128], [1.068, 9.293, 9.294], [8.291, 6.109, 13.187], [1.835, 10.166, 10.423], [3.565, 2.752, 10.492], [7.277, 2.802, 10.192], [4.598, 0.019, 7.385], [3.506, 0.895, 5.084], [0.924, 6.164, 6.758], [7.426, 4.479, 6.14], [9.435, 8.549, 8.457], [0.068, 7.615, 13.375], [1.558, 3.464, 17.011], [1.912, 10.171, 6.689], [0.801, 6.593, 8.328], [9.848, 1.529, 6.091], [9.659, 9.544, 12.027], [7.348, 5.183, 12.277], [3.828, 8.836, 5.523], [8.338, 1.167, 12.002], [4.62, 3.964, 6.196], [3.44, 5.188, 15.552], [2.0, 2.61, 12.791], [0.239, 7.89, 9.157], [3.237, 8.404, 8.042], [5.888, 1.896, 12.345], [7.227, 9.241, 11.397], [3.376, 6.249, 13.102], [2.05, 2.55, 11.201], [7.57, 10.186, 7.34], [7.818, 3.65, 12.628], [2.565, 8.672, 6.567], [8.718, 0.182, 9.698], [9.697, 3.078, 6.498], [7.305, 2.381, 11.758], [5.191, 7.499, 11.577], [4.538, 6.09, 11.994], [2.15, 1.126, 5.967], [9.974, 0.565, 7.404], [9.91, 5.659, 6.374], [6.497, 2.114, 6.727], [3.115, 4.232, 9.904], [7.138, 0.727, 6.157], [8.471, 10.273, 11.217], [8.919, 4.444, 6.846], [8.658, 4.427, 8.465], [4.135, 9.626, 8.67], [7.346, 4.234, 9.41], [5.418, 9.125, 9.531], [2.564, 5.999, 14.465], [6.092, 4.233, 8.342], [1.698, 9.198, 11.75], [2.488, 2.455, 6.863], [8.942, 10.105, 8.223], [6.124, 3.7, 6.799], [1.508, 7.546, 6.084], [8.492, 1.073, 5.312], [7.393, 5.341, 10.624], [4.843, 9.985, 12.104], [0.018, 7.403, 10.69], [3.309, 4.565, 8.328], [6.03, 0.002, 5.211], [0.724, 1.404, 5.234], [1.552, 3.954, 10.421], [3.589, 2.82, 23.098], [5.339, 3.937, 23.379], [0.092, 5.347, 22.897], [5.333, 5.308, 24.848], [0.537, 7.259, 19.925], [5.33, 9.26, 17.808], [7.162, 5.234, 20.622], [7.092, 1.354, 24.489], [7.09, 0.097, 22.907], [2.272, 5.938, 17.817], [1.838, 0.058, 24.861], [6.95, 1.979, 20.734], [7.087, 8.071, 23.09], [6.08, 4.79, 15.899], [1.972, 9.344, 21.125], [8.863, 9.257, 21.33], [3.796, 0.114, 20.841], [3.607, 4.737, 20.571], [8.189, 0.443, 17.891], [9.816, 5.876, 14.587], [3.578, 5.348, 22.898], [8.806, 3.898, 17.803], [8.843, 3.936, 23.382], [8.836, 5.31, 24.849], [1.715, 4.405, 21.224], [5.446, 4.125, 21.268], [8.845, 0.058, 24.859], [5.34, 0.058, 24.862], [5.337, 9.188, 23.389], [2.284, 8.033, 19.596], [3.586, 0.096, 22.905], [8.913, 1.566, 21.031], [0.092, 2.821, 23.1], [3.583, 6.599, 24.483], [1.84, 3.938, 23.386], [10.203, 0.199, 20.784], [0.091, 0.098, 22.901], [0.086, 8.072, 23.093], [5.343, 2.501, 24.909], [1.832, 7.751, 24.913], [8.864, 4.285, 21.346], [8.832, 9.713, 16.501], [9.741, 10.033, 18.961], [3.591, 1.351, 24.489], [1.958, 0.886, 17.401], [6.001, 6.81, 20.526], [10.108, 4.911, 18.895], [1.842, 2.5, 24.916], [5.337, 7.748, 24.911], [1.461, 8.604, 17.645], [9.138, 4.617, 15.983], [7.084, 6.601, 24.478], [4.589, 4.839, 18.463], [7.082, 5.347, 22.893], [7.098, 8.424, 20.611], [8.838, 9.189, 23.385], [0.092, 1.35, 24.489], [4.962, 7.3, 17.224], [10.123, 2.215, 18.378], [10.414, 5.499, 20.761], [7.094, 2.822, 23.095], [8.833, 7.751, 24.91], [7.091, 8.548, 18.565], [7.563, 5.73, 18.098], [1.835, 9.189, 23.386], [3.585, 8.072, 23.099], [1.632, 1.266, 20.113], [3.804, 9.538, 19.069], [1.836, 5.309, 24.86], [8.841, 2.501, 24.916], [7.329, 3.451, 19.399], [0.086, 6.603, 24.483], [7.197, 7.308, 15.713], [2.792, 3.376, 19.058], [2.326, 2.142, 14.943], [6.986, 0.398, 19.559], [1.183, 5.203, 14.316], [3.784, 9.591, 16.281], [6.018, 2.205, 15.653], [5.762, 5.258, 12.659], [6.369, 6.229, 16.797], [3.2, 4.533, 17.36], [5.321, 9.348, 21.284], [3.333, 6.617, 20.295], [4.022, 2.874, 16.446], [8.558, 6.75, 20.496], [2.148, 9.038, 16.044], [2.335, 7.526, 15.083], [9.506, 7.71, 18.088], [1.421, 2.124, 18.474], [6.232, 0.247, 16.98], [9.865, 7.338, 15.837], [7.983, 2.208, 16.971], [1.272, 10.194, 15.086], [4.301, 1.14, 14.214], [8.528, 9.033, 14.468], [6.661, 0.042, 14.075], [4.927, 1.638, 20.767]]}, "structure_after_r2SCAN": {"cell_angstrom": [10.5, 10.5, 30.0], "elements": "O Si O O O Si Si Si Si O O Si O O O O Si O O O O O O Si O Si O O O O O Si O O O O Si O O Si O O Si O Si Si O O O Si Si Si Si O Si Si O Si O O O Si Si O O O O O O O O O O Hf O O O Hf Hf Hf O O O Hf O O O O Hf Hf Hf Hf O Hf Hf O O O O O Hf Hf O O O Hf Hf Hf O O O O O O O Hf O O O O O O O Hf O O Hf Hf Hf O O Hf O O O O Hf O O O O O O Hf O O La O O O La O Mo Mo O O O O Mo O La Mo O O O O O La O O", "tags": "10011101111111000001100011010111011110101011100001010001110100000111000122221112212121111111212211222121222122221112111221121212211122112211221211111111111111111111111111", "positions_angstrom": [[3.284, 10.432, 9.765], [4.524, 10.298, 5.747], [1.972, 4.996, 6.293], [1.283, 1.216, 10.642], [4.085, 5.387, 10.566], [5.395, 0.645, 13.209], [3.104, 3.962, 6.863], [0.283, 8.433, 11.94], [5.62, 9.008, 11.164], [1.063, 9.309, 9.275], [8.303, 6.135, 13.129], [1.824, 10.209, 10.392], [3.578, 2.731, 10.479], [7.288, 2.82, 10.186], [4.598, 0.019, 7.385], [3.506, 0.895, 5.084], [0.924, 6.164, 6.758], [7.426, 4.479, 6.14], [9.435, 8.549, 8.457], [-0.1, 7.821, 13.341], [1.528, 3.798, 16.793], [1.912, 10.171, 6.689], [0.801, 6.593, 8.328], [9.848, 1.529, 6.091], [9.707, 9.68, 11.854], [7.319, 5.218, 12.279], [3.828, 8.836, 5.523], [8.302, 1.204, 12.006], [4.62, 3.964, 6.196], [3.366, 5.071, 15.139], [1.985, 2.574, 12.782], [0.246, 7.895, 9.153], [3.237, 8.404, 8.042], [5.832, 1.944, 12.287], [7.218, 9.289, 11.397], [3.171, 6.203, 12.823], [2.057, 2.569, 11.194], [7.57, 10.186, 7.34], [7.731, 3.669, 12.662], [2.565, 8.672, 6.567], [8.65, 0.258, 9.647], [9.697, 3.078, 6.498], [7.265, 2.419, 11.748], [5.162, 7.546, 11.606], [4.518, 6.108, 11.94], [2.15, 1.126, 5.967], [9.974, 0.565, 7.404], [9.91, 5.659, 6.374], [6.497, 2.114, 6.727], [3.176, 4.228, 9.904], [7.138, 0.727, 6.157], [8.43, 10.338, 11.157], [8.919, 4.444, 6.846], [8.658, 4.427, 8.465], [4.135, 9.626, 8.67], [7.342, 4.251, 9.406], [5.402, 9.145, 9.56], [2.413, 6.02, 14.24], [6.092, 4.233, 8.342], [1.7, 9.25, 11.73], [2.488, 2.455, 6.863], [8.942, 10.105, 8.223], [6.124, 3.7, 6.799], [1.508, 7.546, 6.084], [8.492, 1.073, 5.312], [7.352, 5.348, 10.622], [4.847, 10.027, 12.164], [0.038, 7.42, 10.688], [3.309, 4.565, 8.328], [6.03, 0.002, 5.211], [0.724, 1.404, 5.234], [1.621, 4.021, 10.466], [3.354, 3.634, 22.98], [5.104, 4.751, 23.262], [-0.143, 6.161, 22.78], [5.098, 6.122, 24.731], [0.333, 7.914, 19.963], [4.937, 9.647, 17.53], [6.889, 5.995, 20.458], [6.857, 2.168, 24.371], [6.855, 0.911, 22.789], [2.328, 6.325, 17.125], [1.603, 0.872, 24.743], [6.816, 2.568, 20.754], [6.852, 8.885, 22.972], [6.048, 5.164, 15.675], [1.698, 10.102, 21.065], [8.649, 10.011, 21.235], [3.57, 0.89, 20.701], [3.37, 5.373, 20.351], [7.783, 0.7, 17.852], [9.719, 6.211, 14.636], [3.342, 6.162, 22.78], [8.605, 4.318, 17.89], [8.608, 4.75, 23.264], [8.601, 6.124, 24.732], [1.497, 5.107, 21.084], [5.183, 4.937, 21.142], [8.61, 0.872, 24.741], [5.105, 0.873, 24.744], [5.102, 10.003, 23.272], [2.038, 8.771, 19.577], [3.351, 0.91, 22.788], [8.816, 2.29, 20.94], [-0.143, 3.635, 22.982], [3.348, 7.413, 24.365], [1.605, 4.752, 23.268], [10.042, 0.868, 20.65], [-0.144, 0.912, 22.784], [-0.15, 8.886, 22.975], [5.108, 3.315, 24.791], [1.597, 8.565, 24.795], [8.59, 5.045, 21.231], [8.639, 10.03, 16.478], [9.497, 10.631, 18.875], [3.356, 2.165, 24.371], [1.616, 1.292, 17.264], [5.763, 7.593, 20.364], [9.867, 5.609, 18.766], [1.607, 3.314, 24.798], [5.102, 8.562, 24.793], [1.221, 8.969, 17.686], [8.854, 5.071, 16.045], [6.849, 7.415, 24.36], [4.525, 5.364, 18.264], [6.847, 6.161, 22.776], [6.851, 9.229, 20.473], [8.602, 10.003, 23.268], [-0.144, 2.164, 24.372], [5.11, 7.728, 16.666], [10.05, 2.89, 18.467], [10.201, 6.145, 20.665], [6.858, 3.636, 22.978], [8.598, 8.565, 24.792], [6.819, 9.243, 18.388], [7.316, 6.234, 18.074], [1.6, 10.003, 23.268], [3.35, 8.886, 22.981], [1.679, 1.874, 19.958], [3.626, 10.131, 18.959], [1.601, 6.123, 24.742], [8.606, 3.315, 24.798], [7.134, 4.019, 19.371], [-0.15, 7.417, 24.365], [7.674, 7.518, 15.492], [2.646, 4.004, 18.889], [2.332, 2.216, 14.975], [6.856, 0.916, 19.661], [0.938, 5.363, 14.197], [3.253, 9.607, 16.175], [6.0, 2.637, 15.488], [5.734, 5.33, 12.694], [6.495, 6.624, 16.484], [3.239, 4.865, 17.128], [5.076, 10.098, 21.198], [3.095, 7.212, 19.86], [4.053, 3.13, 16.471], [8.314, 7.488, 20.312], [1.647, 8.901, 15.877], [2.304, 7.574, 14.791], [9.357, 8.166, 18.066], [1.296, 2.65, 18.295], [5.849, 0.688, 16.874], [10.34, 7.722, 15.876], [7.814, 2.548, 17.041], [0.914, 10.176, 14.923], [4.32, 1.269, 14.242], [8.748, 9.557, 14.408], [6.692, 0.21, 14.074], [4.764, 2.367, 20.657]]}, "run_times": ["melt and quench of 2 cells with the learned potential PET-MAD, 64 runs (170 atoms): 2,538 to 6,444 s each on 4 vCPUs (AMD EPYC, Intel Xeon).", "r²SCAN relaxation, 128 runs (170 atoms): 143 to 1,009 s each on 16 vCPUs (AMD EPYC, Intel Xeon).", "HSE06 single point, 4 runs (170 atoms): 505 to 1,265 s each on 16 vCPUs (AMD EPYC, Intel Xeon)."]}